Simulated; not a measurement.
{"formula": "WO2Cl2", "space_group": "Pmc2_1", "property": "orbital make-up of the electronic states", "method": {"name": "r²SCAN+rVV10, with Löwdin's projections of the states", "program": "our DFT code", "known_error": "In our tests on 61 crystals, our DFT code and VASP agreed within 0.05 eV on a centre and 1 point on a share nine times in ten, but another choice of orbitals often changes a share by 10 to 60% of itself, and typically moves a centre by 0.1 eV, or by 0.3 for an early metal's d and 0.7 for a metal's p."}, "notes": ["Our DFT code projects the states on free atoms' orbitals, made orthogonal by Löwdin's method, and our own script averages over energy, so counts and shares are approximate.", "A shell's centre is the mean energy of the middle 80% of its filled states, over all its element's atoms, and its marks are the means around their 10% and 90% points. Its count includes its share of the bonds, so a formally empty shell has one too.", "What a shell has below the lowest energy that is counted, as in the 2s bands of N, O and F, is left out, so its count can be short.", "Energies are from the valence-band top, and states are counted down to −12 eV. A shell may have gaps between its marks, so its centre is a mean and needn't be a level. Weight in a distant band can pull a mark far out, and the centre too.", "The shares of the highest filled and the lowest empty state are means over any states that are degenerate with them. Those within 0.3 eV can differ, since a flatter band nearby can outweigh that state.", "The rest of the states lies in shells that aren't named, such as most elements' outer s, or in no orbital, as between the atoms. Most metals' empty p shells aren't projected on, so their neighbours' counts and shares take in part of that weight.", "These states are calculated without spin–orbit coupling, which would split W 5d.", "The remaining notes are on the crystal's structure and ground state.", "The gap in r²SCAN+rVV10 is typically 20 to 30% too narrow, by our tests."], "caution": "The crystal's structure or ground state is in some doubt; see the notes after the results.", "structure": {"cell": {"a": 7.978, "b": 3.865, "c": 7.623}, "sites": [["W", "2a", 0, 0.0554, 0], ["O", "2a", 0, 0.0071, 0.2308], ["O", "2a", 0, 0.4925, 0.483], ["Cl", "4c", 0.2838, 0.0165, 0.4664]], "relaxed_in": "r²SCAN+rVV10", "starting_structure": "a calculated one from the Materials Project"}, "values": {"filled_shells": {"W 5d": {"electrons_per_atom": 3.2, "centre_eV": -3.97, "lower_mark_eV": -6.2, "upper_mark_eV": -1.9}, "O 2p": {"electrons_per_atom": 4.7, "centre_eV": -3.16, "lower_mark_eV": -5.9, "upper_mark_eV": -0.6}, "Cl 3p": {"electrons_per_atom": 5.3, "centre_eV": -1.08, "lower_mark_eV": -3.5, "upper_mark_eV": -0.2}}, "shares_within_0.3_eV_of_the_valence_band_top_percent": {"Cl 3p": 83, "O 2p": 15, "W 5d": 1, "the rest": 1}, "shares_within_0.3_eV_of_the_conduction_band_bottom_percent": {"W 5d": 73, "O 2p": 20, "Cl 3p": 5, "the rest": 2}, "shares_of_the_highest_filled_state_percent": {"Cl 3p": 91, "O 2p": 7, "the rest": 1}, "shares_of_the_lowest_empty_state_percent": {"W 5d": 76, "O 2p": 21, "Cl 3p": 1, "the rest": 2}}, "ground_state": {"method": "r²SCAN+rVV10", "program": "our DFT code", "energy_above_hull_meV_per_atom": 17, "magnetic_order": "none"}, "notes_on_the_results": {"notes": ["The remaining notes are on the crystal's structure and ground state.", "The crystal lies 17 meV per atom above another structure of this formula, one from our own calculations in space group Cc."]}, "run_times": {"this_property": ["Our DFT code, r²SCAN+rVV10 single point with density of states (10 atoms, 112 k-points, 784-point k-mesh for the density of states): 37 s on 16 vCPUs (AMD EPYC)."]}}